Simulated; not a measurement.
{"step": "Rh(acac)(cod)* + H* → Rh(cod)* + Hacac*", "abbreviations": {"Hacac": "acetylacetone (enol), C5H8O2", "acac": "acetylacetonate, C5H7O2", "cod": "1,5-cyclooctadiene, C8H12"}, "face": "Rh(211)", "about": "Part of a network of reactions for the thermal atomic layer deposition of Rh on itself. The slab was cut from the crystal at rev-vdW-DF2's lattice (a = 3.811 Å), and is 8.4 Å thick, with its lowest 50% of atoms held. It has (111) terraces three atoms wide, between (100) steps. In rev-vdW-DF2's tests of this slab with Cl, CO and an adatom, a finer k-mesh than the energies' moved an energy of adsorption by up to 0.02 eV (1.3%), a wider cell (where the site was the same) by 0.006 eV (0.4%), and more held layers by 0.03 eV (1.7%), where the percentages are of those energies' mean size. The clean slab has no moment in rev-vdW-DF2, but r²SCAN+rVV10 has a magnetic state that is 2 meV an atom lower, which isn't used.", "method": "Plane-wave PAW DFT in our DFT code. rev-vdW-DF2 made the structures and vibrations, from starts that learned potentials proposed, and r²SCAN+rVV10, optB88-vdW and RPBE are single points on those structures. optB88-vdW is close kin to rev-vdW-DF2, so their agreement shows little, and RPBE has no dispersion, so it binds large fragments too weakly. A star marks what is adsorbed. Each fragment is alone in its cell on a clean face, where a film that grows is crowded and rough. Energies are electronic, with no zero-point energy unless they say so. The slab is Rh120, with its lowest 60 atoms held, in a cell of 1.78 nm² by 27.5 Å, with a dipole correction. Its k-mesh is 2×2 shifted for structures and 2×2 shifted for energies, which are extrapolated from a Gaussian smearing of 0.2 eV. Each energy had a search for lower electronic states. rev-vdW-DF2's also tested for a magnet, and the other methods have spin only where it found one. Wavenumbers are with the slab held still, so by the reduced mass the stretch of a bond to one of its atoms is too low, by up to about half where that atom is much the lighter. Reactants and products are each at their lowest found, and apart, from runs that aren't among those timed here. For a metal complex that any cycle doses, a whole silane, H2, O2, O3 and N2O, that is only among the forms in which it lands from the gas. Atoms count as bonded within 1.22 times the sum of their covalent radii plus 0.1 Å, and hollows of different stacking aren't told apart.", "search": "The learned potential PET-MAD began 64 scans, and refined the lowest. Another learned potential climbed from 32 copies of the lowest tops. A second search began from a low pose of Rh(acac)(cod)* that DFT had relaxed. DFT tried 5 of the lowest paths, and a lower one may exist. Moves between sites and conformers are taken to be faster than the step. One calculator jumped between all these structures, which is the likely cause of any warning on its trajectory's energy.", "known_errors": ["Against 15 barriers of small molecules on Ru, Rh, Ir and NiAl, derived from measurements (three are those of functionals that match molecular beams, one of them RPBE), the mean absolute error was 0.41 eV (46% of the mean size) in rev-vdW-DF2, 0.50 (55%) in r²SCAN+rVV10, 0.35 (39%) in optB88-vdW and 0.16 (18%) in RPBE. On average rev-vdW-DF2 put the 7 from the gas 0.56 eV (77%) too low, the 5 splittings on the surface 0.29 eV (31%) too low and the 3 recombinations 0.28 eV (22%) too high. In rev-vdW-DF2, 29 differences between them of over 0.2 eV (0.87 on average) were 58% off, and 86% had the right sign. So rev-vdW-DF2 missed our pass mark (0.2 eV and 25%, with differences under 50% off and 85% right in sign). RPBE met it. Trends between faces are barely tested. No measured case had a halogen, a precursor or a large ligand, or was on Mo or a silicide.", "In all 26 whole reactions that were checked against tabulated enthalpies (of metal halides, carbonyls and RuO₄), all four methods put the way from the gaseous precursor to the film too far uphill, by a mean 1.6 to 1.9 eV a molecule (47% to 57% of the mean size). Their spread doesn't show this error, and how it's shared among the steps is unknown.", "A random 162 steps were searched again on PET-MAD alone, about three times as hard and from another seed. In rev-vdW-DF2 its top was over 0.1 eV lower (about 14% of a typical barrier) in 24, and that much higher in 11. Only 10 of the lower ones were converged saddles that lead to the products, and those were at most 0.5 eV lower.", "As a test of the program alone, VASP made r²SCAN+rVV10 single points on the same structures for 1099 steps of smaller fragments without spin. Its barriers differed from our DFT code's by a mean 0.004 eV (0.6% of their mean size), and by at most 0.03."], "outcome": "On the lowest proposed path DFT couldn't converge this step's saddle, so the barrier is only an estimate, which may be too high or too low. The top is no stationary point: DFT relaxed it with its reacting coordinates held where PET-MAD's path was highest, and with springs on any other bond within the adsorbate that was about to part. Its distances from the slab were held too, as a first relaxation slid away from that point or was otherwise unsound. ", "reaction_energy_eV": {"rev-vdW-DF2": -0.51, "r²SCAN+rVV10": -0.36, "optB88-vdW": -0.52, "RPBE": -1.04, "range": "0.68 eV, 112% of their mean size (0.16 eV without RPBE)", "signs": "agree"}, "in_rev-vdW-DF2": {"apart": {"Rh(acac)(cod)*": "Rh to 5 Rh; C to 1 Rh (×4); O to 1 Rh (×2); H to 1 Rh", "H*": "H to 2 Rh", "Rh(cod)*": "Rh to 5 Rh", "Hacac*": "C to 1 Rh (×3); O to 1 Rh"}, "at_the_top": {"bonds_to_the_slab_Å": {"Rh1–Rh(s)": [2.62, 2.63, 2.66, 2.73, 2.8], "C6–Rh(s)": [2.26], "C8–Rh(s)": [2.16], "C10–Rh(s)": [2.23], "O15–Rh(s)": [2.05], "C26–Rh(s)": [2.45], "H27–Rh(s)": [1.97], "H36–Rh(s)": [1.78]}, "own_bonds_Å": {"C2–C6": 1.51, "C6–O7": 1.29, "C6–C8": 1.46, "C8–C10": 1.47, "C10–C11": 1.51, "C10–O15": 1.31, "Rh1–C16": 2.16, "Rh1–C18": 2.2, "C16–C18": 1.42, "C18–C20": 1.52, "C20–C23": 1.54, "Rh1–C26": 2.19, "C23–C26": 1.52, "Rh1–C28": 2.17, "C26–C28": 1.42, "C28–C30": 1.52, "C16–C33": 1.51, "C30–C33": 1.55, "Rh1–H36": 1.84}, "bader_charge_e": -0.46, "bader_charges_e": {"Rh1": 0.26, "C2": -0.01, "C6": 0.73, "O7": -1.05, "C8": -0.13, "C10": 0.65, "C11": 0.01, "O15": -1.01, "C16": -0.07, "C18": -0.12, "C20": 0.05, "C23": 0.04, "C26": -0.14, "C28": -0.06, "C30": 0.06, "C33": 0.05}, "work_function_eV": {"clean": 5.14, "with_it": 4.32}, "d_band_centre_of_the_bonded_atoms_when_clean_eV": -1.72, "largest_move_of_a_slab_atom_Å": 0.18, "wavenumbers_cm-1": "346i 32 40 56 64 70 94 98 112 119 124 138 146 168 180 186 191 229 246 260 295 297 317 337 347 347 379 407 453 470 479 483 537 564 606 649 668 753 768 796 806 811 818 844 848 852 864 873 933 942 952 964 970 982 986 990 1029 1060 1078 1108 1117 1141 1145 1162 1174 1179 1204 1215 1268 1273 1291 1300 1308 1313 1329 1329 1341 1356 1398 1402 1407 1409 1411 1415 1421 1425 1428 1431 1451 2489 2833 2885 2887 2893 2906 2927 2934 2939 2951 2961 2964 2975 2981 3012 3021 3039 3054 3058", "structure_Å": "Rh1 0.00 0.00 0.90; C2 4.54 -2.18 2.89; H3 5.62 -2.36 2.96; H4 4.13 -2.15 3.92; H5 4.05 -3.03 2.38; C6 4.19 -0.89 2.19; O7 2.98 -0.71 1.79; C8 5.22 0.14 2.09; H9 6.22 -0.17 2.40; C10 5.05 1.60 2.02; C11 6.28 2.43 2.31; H12 6.47 2.43 3.39; H13 6.13 3.46 1.98; H14 7.17 2.02 1.80; O15 3.88 2.19 2.06; C16 0.62 1.52 2.31; H17 1.25 2.24 1.77; C18 -0.78 1.63 2.15; H19 -1.11 2.48 1.53; C20 -1.77 1.16 3.20; H21 -1.33 1.30 4.20; H22 -2.66 1.80 3.16; C23 -2.20 -0.32 3.02; H24 -2.45 -0.77 4.00; H25 -3.13 -0.35 2.43; C26 -1.18 -1.19 2.32; H27 -1.61 -2.19 1.99; C28 0.19 -1.25 2.67; H29 0.75 -2.13 2.35; C30 0.73 -0.50 3.88; H31 -0.06 -0.43 4.64; H32 1.55 -1.09 4.32; C33 1.27 0.91 3.52; H34 2.35 0.86 3.33; H35 1.13 1.60 4.38; H36 1.58 -0.82 0.44; Rh(s) -0.10 1.27 -1.39; Rh(s) 0.45 -1.41 -1.31; Rh(s) 2.30 0.39 -0.65; Rh(s) -2.34 0.81 0.01; Rh(s) -1.79 -1.87 0.05; Rh(s) 4.86 -0.51 0.06; Rh(s) 4.21 2.15 0.04"}}, "notes": ["Whatever has over nine atoms other than H is in a wider cell than the rest. Each energy is taken against its own cell's clean slab."], "run_times": ["a search for a fragment's poses with the learned potential PET-MAD (155 atoms): 2,779 s on 16 vCPUs (AMD EPYC).", "a search for a step's saddles with the learned potential PET-MAD, 2 runs (156 atoms): 12,901 to 18,183 s each on 16 vCPUs (Intel Xeon).", "rev-vdW-DF2 search for a saddle and its ends in our DFT code, with the learned potential PET-MAD choosing the steps, 2 runs (156 atoms): 13,409 to 20,917 s each on 16 vCPUs (AMD EPYC).", "rev-vdW-DF2 relaxation of a slab in our DFT code (120 atoms): 124 s on 16 vCPUs (AMD EPYC).", "rev-vdW-DF2 single point on a slab in our DFT code, with a search for lower electronic states, 3 runs (120 to 156 atoms): 92 to 717 s each on 16 vCPUs (AMD EPYC).", "r²SCAN+rVV10 single point on a slab in our DFT code, with a search for lower electronic states, 2 runs (120 to 156 atoms): 231 to 349 s each on 16 vCPUs (AMD EPYC).", "optB88-vdW single point on a slab in our DFT code, with a search for lower electronic states, 2 runs (120 to 156 atoms): 140 to 150 s each on 16 vCPUs (AMD EPYC, Intel Xeon).", "RPBE single point on a slab in our DFT code, with a search for lower electronic states, 2 runs (120 to 156 atoms): 76 to 87 s each on 16 vCPUs (AMD EPYC).", "searches for saddles and their ends with a learned potential, and not DFT (156 atoms): 28 s on one shared H100.", "rev-vdW-DF2 relaxation of a held top in our DFT code, with the learned potential PET-MAD choosing the steps (156 atoms): 308 s on 16 vCPUs (AMD EPYC).", "rev-vdW-DF2 force constants of an adsorbate by finite differences in our DFT code, 6 runs (156 atoms): 1,882 to 7,356 s each on 16 vCPUs (AMD EPYC, Intel Xeon)."]}